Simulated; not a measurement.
{"formula": "CoAu2Zn5", "space_group": "I4/mmm", "property": "plasma frequency and Fermi velocity", "method": {"name": "r²SCAN", "program": "The DFT code and BoltzTraP2 26.3.1", "known_error": "In our tests on 28 metals, its plasma frequencies missed the measured ones by 13% in the median and were mostly too high, most of all in the magnets Fe and FeSn, at 1.7 and 2.6 times the measured."}, "notes": ["BoltzTraP2 interpolated the bands from 2771 irreducible k-points. The sums over the Fermi surface are at 300 K, without spin–orbit coupling, averaged over magnetic domains. The plasma frequency is Drude's, unscreened. All electrons are taken to have one mean free path λ, which isn't calculated. Correlations that make electrons heavier are left out.", "These are the figures of the magnetic order that is given, and can change much with that order.", "The remaining notes are on the crystal's structure and ground state.", "r²SCAN puts the magnetic metals Cr, Fe and Co too low in energy beside many of their compounds, so one that has been made can seem unstable, most of all where that element is among its competing phases.", "r²SCAN can give a metal moments that are too large, or that the real one lacks, and can choose the wrong order."], "caution": "The crystal's structure or ground state is in some doubt; see the notes after the results.", "values": {"plasma_frequency_eV": 5.36, "rms_fermi_velocity_1e5_m_per_s": 8.18, "resistivity_times_mean_free_path_1e-16_ohm_m2": 15.3, "lowest_plasma_frequency_eV": 4.3, "highest_plasma_frequency_eV": 5.82, "resistivity_times_mean_free_path_along_best_axis_1e-16_ohm_m2": 13.3, "resistivity_times_mean_free_path_along_worst_axis_1e-16_ohm_m2": 22.1}, "structure": {"cell": {"a": 4.282, "c": 12.502}, "sites": [["Co", "2a", 0, 0, 0], ["Au", "4e", 0, 0, 0.2408], ["Zn", "2b", 0, 0, 0.5], ["Zn", "8g", 0, 0.5, 0.1146]], "relaxed_in": "r²SCAN", "starting_structure": "a guess, made by putting other elements into a known structure and scaling its cell"}, "ground_state": {"method": "r²SCAN", "program": "dft", "energy_above_hull_meV_per_atom": 63, "magnetic_order": "antiferromagnetic"}, "notes_on_the_results": {"notes": ["The plasma frequency is 5.82 eV in the ab plane and 4.30 along c, with a root mean square of 5.36. On their own k-mesh, these sums have 0.24 states per eV and atom at the Fermi level.", "The resistivity times λ is 13.3 × 10⁻¹⁶ Ω m² in the ab plane and 22.1 along c, with a harmonic mean of 15.3.", "The remaining notes are on the crystal's structure and ground state.", "The crystal's relaxation moved far from the starting structure.", "In its magnetic order, a distortion strains the crystal by up to 0.2%, which is averaged out in the structure that is given."]}, "run_times": {"this_property": ["r²SCAN single point with band energies, 15 runs (16 atoms, 420 k-points, spin-polarised): from 28 s (bands at 70 k-points) to 89 s (bands at 320 k-points) on 16 vCPUs (AMD EPYC), summing to 16 min.", "BoltzTraP2, band interpolation and Boltzmann transport, 5 runs (16 atoms, 14 bands): from 13 s (70 irreducible k-points) to 55 s (2,771 irreducible k-points) on 4 vCPUs (Intel Xeon), summing to 2.0 min.", "Together these used 4.4 vCPU-hours."]}}